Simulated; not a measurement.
{"formula": "K5NaO2Cl2", "space_group": "Amm2", "property": "relaxed structure and formation energy", "method": {"name": "r²SCAN+rVV10", "program": "dft"}, "notes": ["A learned potential took the relaxation's first steps, and DFT finished it. No distortion of lower symmetry was looked for, except any that an order of spins or orbitals brings, so the crystal may be unstable against one.", "The hull is built from a list of measured and predicted phases of these elements, in the same method. Most of those were relaxed by a learned potential and then loosely by DFT, which in a few left the potential's cell as it was.", "A label such as K1 counts that element's sites, in the structure's order.", "The formation energy is relative to bcc K, bcc Na, O₂ molecules and Cl₂ molecules.", "Our list of phases has no other structure of this formula, so none was compared.", "The gap in r²SCAN+rVV10 is typically 20 to 30% too narrow, by our tests."], "structure": {"cell": {"a": 5.191, "b": 9.342, "c": 10.084}, "sites": [["K", "2a", 0, 0, 0], ["K", "4d", 0, 0.1956, 0.2965], ["K", "4e", 0.5, 0.2325, 0.544], ["Na", "2a", 0, 0, 0.6073], ["O", "4d", 0, 0.2275, 0.5499], ["Cl", "2b", 0.5, 0, 0.2574], ["Cl", "2b", 0.5, 0, 0.801]], "relaxed_in": "r²SCAN+rVV10", "before_relaxation": {"source": "a calculated one, made by putting other elements into a structure from the Materials Project or the Crystallography Open Database and relaxing it with the learned potential PET-OMat", "space_group": "Amm2", "cell": {"a": 5.313, "b": 9.586, "c": 10.368}, "sites": [["K", "2a", 0, 0, 0], ["K", "4d", 0, 0.2005, 0.2977], ["K", "4e", 0.5, 0.2332, 0.5523], ["Na", "2a", 0, 0, 0.5954], ["O", "4d", 0, 0.229, 0.5502], ["Cl", "2b", 0.5, 0, 0.2672], ["Cl", "2b", 0.5, 0, 0.8049]]}}, "values": {"formation_energy_eV_per_atom": -1.635, "energy_above_hull_meV_per_atom": 36, "cohesive_energy_eV_per_atom": 3.04, "band_gap_eV": 1.74, "gap_is_direct": true, "least_direct_gap_eV": 1.74, "density_g_per_cm3": 2.18, "volume_Å3_per_atom": 24.45, "magnetic_order": "none", "dimensions_of_bonding": 3, "is_polar": true, "nearest_neighbours_Å": {"Na–O": 2.2, "K–O": 2.57, "K–Cl": 3.2, "Na–Cl": 3.25}, "neighbours": {"K1": "2 O at 2.59 Å (158° apart), 4 Cl (2 at 3.28 and 2 at 3.67 Å) and 8 K (2 at 3.50, 2 at 3.51 and 4 at 3.63 Å) [KO₂Cl₄ octahedron, uneven bonds, angles 82 to 105°]", "K2": "2 O at 2.57 and 2.59 Å (157° apart), 4 Cl (2 at 3.20 and 2 at 3.85 Å), 2 Na at 3.42 and 3.63 Å and 7 K at 3.50 to 3.70 Å [KO₂Cl₄ octahedron, uneven bonds, angles 79 to 108°]", "K3": "2 O at 2.60 Å (177° apart), 4 Cl at 3.30 to 3.62 Å, 2 Na at 3.44 Å and 6 K (2 at 3.62, 2 at 3.63 and 2 at 3.70 Å) [KO₂Cl₄ octahedron, uneven bonds, angles 82 to 103°]", "Na": "2 O at 2.20 Å (150° apart) and 2 Cl at 3.25 Å [NaO₂Cl₂, with angles of 99, 106 and 150°]", "O": "1 Na at 2.20 Å and 5 K (1 at 2.57, 2 at 2.59 and 2 at 2.60 Å)", "Cl1": "10 K at 3.20 to 3.67 Å", "Cl2": "2 Na at 3.25 Å and 10 K at 3.28 to 3.85 Å"}, "lowest_mixture_of_other_formulas": [{"formula": "KCl", "space_group": "Fm-3m", "share_of_atoms": 0.4, "formation_energy_eV_per_atom": -2.288, "structure_is_from": "the Materials Project"}, {"formula": "K2O", "space_group": "Fm-3m", "share_of_atoms": 0.3, "formation_energy_eV_per_atom": -1.214, "structure_is_from": "the Materials Project"}, {"formula": "KNaO", "space_group": "P4/nmm", "share_of_atoms": 0.3, "formation_energy_eV_per_atom": -1.304, "structure_is_from": "the Materials Project"}], "energy_above_that_mixture_meV_per_atom": 36}, "notes_on_the_results": {"notes": ["Through its 2 O and 2 Cl, Na shares corners with 2 Na (Na–Cl–Na 106°). That count leaves out K.", "No moments survive from a start with parallel spins.", "The band gap is direct, at Γ."], "on_the_method": {"known_error": "On compounds with a large volume per atom in our tests, it missed measured formation enthalpies by 0.06 eV per atom and volumes by 1.7% on average. Its competing phases and elements may have used any of our builds. Put on one zero, their energies agreed within 0.13 meV per atom in nine of ten, but about one magnetic run in fifty ended in another state."}}, "run_times": {"relaxation_and_ground_state": ["The learned potential PET-MAD, first guess at the structure, which DFT may not use (10 atoms): 10 s on 4 vCPUs (AMD EPYC).", "r²SCAN+rVV10 single point, 2 runs (10 atoms): 19 s (160 k-points) and 23 s (48 k-points, spin-polarised) on 4 vCPUs (Intel Xeon).", "r²SCAN+rVV10 relaxation (10 atoms, 48 k-points, 5 steps): 16 s on 4 vCPUs (Intel Xeon).", "r²SCAN+rVV10 single point with band energies (10 atoms, 48 k-points, bands at 67 k-points): 11 s on 16 vCPUs (Intel Xeon).", "r²SCAN+rVV10 single point with band energies (10 atoms, 48 k-points, bands at 12 k-points): 15 s on 4 vCPUs (Intel Xeon).", "Together these used 8.5 vCPU-minutes."]}}